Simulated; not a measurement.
{"formula": "KSrBP2O8", "space_group": "Cc", "property": "relaxed structure and formation energy", "method": {"name": "r²SCAN", "program": "dft", "known_error": "On oxides and halides in our tests, it missed measured formation enthalpies by 0.07 eV per atom and volumes by 1% on average. Its competing phases and elements may have used any of our builds. Put on one zero, their energies agreed within 0.13 meV per atom in nine of ten, but about one magnetic run in fifty ended in another state."}, "notes": ["The hull is built from a list of measured and predicted phases of these elements, in the same method. Most of those were relaxed by a learned potential and then loosely by DFT, which in a few left the potential's cell as it was.", "A label such as P1 counts that element's sites, in the structure's order.", "Our list of phases has no other structure of this formula, so none was compared.", "The gap in r²SCAN is typically 20 to 30% too narrow, by our tests."], "structure": {"cell": {"a": 9.974, "b": 10.058, "c": 8.453, "beta": 123.05}, "sites": [["K", "4a", 0, 0.0822, 0], ["Sr", "4a", 0.0953, 0.3044, 0.4827], ["B", "4a", 0.4158, 0.1486, 0.223], ["P", "4a", 0.2445, 0.3465, 0.9714], ["P", "4a", 0.3459, 0.0706, 0.4883], ["O", "4a", 0.073, 0.2869, 0.8284], ["O", "4a", 0.1682, 0.0803, 0.4043], ["O", "4a", 0.2384, 0.4892, 0.0195], ["O", "4a", 0.3001, 0.2575, 0.1504], ["O", "4a", 0.344, 0.3228, 0.8887], ["O", "4a", 0.3814, 0.0583, 0.3291], ["O", "4a", 0.4386, 0.182, 0.6247], ["O", "4a", 0.4136, 0.071, 0.0755]], "relaxed_in": "r²SCAN", "before_relaxation": {"source": "a calculated one from the Materials Project", "space_group": "Cc", "cell": {"a": 10.076, "b": 10.044, "c": 8.724, "beta": 123.08}, "sites": [["K", "4a", 0, 0.0712, 0], ["Sr", "4a", 0.0972, 0.315, 0.4781], ["B", "4a", 0.4257, 0.1402, 0.24], ["P", "4a", 0.2485, 0.3317, 0.9808], ["P", "4a", 0.3555, 0.0778, 0.5035], ["O", "4a", 0.073, 0.2812, 0.8384], ["O", "4a", 0.1777, 0.0779, 0.4172], ["O", "4a", 0.2531, 0.4754, 0.0383], ["O", "4a", 0.2945, 0.235, 0.1469], ["O", "4a", 0.3477, 0.3053, 0.9002], ["O", "4a", 0.3982, 0.0539, 0.355], ["O", "4a", 0.4342, 0.2012, 0.6217], ["O", "4a", 0.4429, 0.0533, 0.1162]]}}, "values": {"formation_energy_eV_per_atom": -2.737, "energy_above_hull_meV_per_atom": 0, "cohesive_energy_eV_per_atom": 5.69, "band_gap_eV": 6.11, "gap_is_direct": false, "least_direct_gap_eV": 6.17, "density_g_per_cm3": 3.06, "volume_Å3_per_atom": 13.67, "magnetic_order": "none", "dimensions_of_bonding": 3, "is_polar": true, "nearest_neighbours_Å": {"B–O": 1.44, "P–O": 1.5, "Sr–O": 2.44, "K–O": 2.76}, "neighbours": {"K": "10 O at 2.76 to 3.50 Å [2 more O at 3.82 to 3.83 Å]", "Sr": "9 O at 2.44 to 3.19 Å", "B": "4 O (1 at 1.44, 2 at 1.46 and 1 at 1.47 Å)", "P1 and P2": "4 O at 1.50 to 1.58 Å", "O1": "1 B at 1.47 Å, 1 P at 1.58 Å (B–O–P 131°), 1 K at 2.83 Å and 1 Sr at 3.05 Å", "O2": "1 P at 1.51 Å, 1 Sr at 2.56 Å and 2 K at 2.76 and 2.87 Å", "O3": "1 P at 1.50 Å, 1 Sr at 2.44 Å and 2 K at 2.86 and 3.50 Å", "O4": "1 B at 1.46 Å, 1 P at 1.58 Å (B–O–P 128°) and 2 K at 2.98 and 3.09 Å", "O5 and O7": "1 P at 1.51 Å, 2 Sr (1 at 2.53 to 2.54 and 1 at 2.95 to 3.19 Å) and 1 K at 2.80 to 2.92 Å", "O6": "1 B at 1.44 Å, 1 P at 1.57 Å (B–O–P 136°) and 1 K at 3.27 Å", "O8": "1 B at 1.46 Å, 1 P at 1.58 Å (B–O–P 133°) and 1 Sr at 2.65 Å"}, "shortest_distances_of_other_pairs_Å": {"K–B": 3.37, "K–P": 3.39, "Sr–B": 3.4, "Sr–P": 3.41}, "lowest_mixture_of_other_formulas": [{"formula": "SrBPO5", "space_group": "P3_221", "share_of_atoms": 0.615, "formation_energy_eV_per_atom": -2.907, "structure_is_from": "the Materials Project"}, {"formula": "KPO3", "space_group": "P2_1/c", "share_of_atoms": 0.385, "formation_energy_eV_per_atom": -2.45, "structure_is_from": "the Materials Project"}], "energy_above_that_mixture_meV_per_atom": -6}, "measured": ["Measured on KSrBP2O8 (I-42d): density 3.1 g/cm³ (single crystal, 298 K, X-ray density, single-crystal X-ray diffraction).", "Measured on KSrBP2O8 (tetragonal, I-42d): density 3.1 g/cm³ (calculated from X-ray cell)."], "notes_on_the_results": {"notes": ["DFT reaches this structure both by itself and after a learned potential has taken the relaxation's first steps. No distortion of lower symmetry was looked for, except any that an order of spins or orbitals brings, so the crystal may be unstable against one.", "Through its 9 O, Sr shares edges with 2 Sr, 1 B and 3 P, and corners with 1 B and 3 P. Through its 4 O, B shares an edge with 1 Sr, and corners with 1 Sr and 4 P. Through its 4 O, P1 shares an edge with 1 Sr, and corners with 2 Sr and 2 B. Through its 4 O, P2 shares edges with 2 Sr, and corners with 1 Sr and 2 B. That count leaves out K.", "The formation energy is relative to bcc K, fcc Sr (ferromagnetic in r²SCAN, unlike the real metal; the moments lower that metal by about 8 meV per Sr atom), α-rhombohedral B, black P (measured enthalpies usually start from red P or else from white P, which lies higher) and O₂ molecules.", "No moments survive from a start with parallel spins.", "The band gap is indirect, from the zone-boundary point k = (0, 1, 0) to Γ. The least direct gap lies at Γ. Here k is in the reciprocal axes of the conventional cell."]}, "run_times": {"relaxation_and_ground_state": ["The learned potential PET-MAD, first guess at the structure, which DFT may not use (26 atoms): 17 s on 4 vCPUs (Intel Xeon).", "r²SCAN single point, 3 runs (26 atoms): from 50 s to 1.9 min (both of those: 32 k-points, spin-polarised) on 4 vCPUs, summing to 4.1 min.", "r²SCAN relaxation, 2 runs (26 atoms): 17 s (16 k-points, 8 steps) and 48 s (32 k-points, 5 steps) on 4 vCPUs.", "r²SCAN single point with band energies, 2 runs (26 atoms, 32 k-points): 34 s (bands at 10 k-points) and 74 s (bands at 61 k-points) on 4 vCPUs (Intel Xeon 6975P-C).", "Together these used 29 vCPU-minutes."]}}